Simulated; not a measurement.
{"formula": "ScCrN2", "space_group": "R-3m", "property": "magnetocrystalline anisotropy and orbital moments", "method": {"name": "r²SCAN with spin–orbit coupling, in the projected form, by second variation", "program": "dft", "known_error": "On insulators with first-row d³ or high-spin d⁵ ions in our tests, it missed the measured anisotropy by up to 0.35 meV per magnetic atom. On eight of those in the DFT code, second variation missed by up to 0.13 meV, which was half of that crystal's measured value, and gave the wrong sign for one with a tiny anisotropy. r²SCAN has no unique form for spins that can tilt. On 60 random magnets with small cells, in the DFT code but with older PAW data and coarser k-meshes, the spin–orbit part in its multicollinear form, which we trust less, differed from the projected form's by a median of 21%, and had the other sign for 6. In the projected form, second variation came within 10% of self-consistent runs for 56 of the 58 of those that had both."}, "notes": ["These values belong to the calculated collinear order, which may well not be the real one, and another order would have others.", "The anisotropy is for 0 K, and includes the dipolar energy. We haven't tested the orbital moments against measurements.", "The remaining notes are on the crystal's structure and ground state.", "r²SCAN can choose the wrong magnetic order, or give one to a crystal that really has none."], "caution": "The crystal's structure or ground state is in some doubt; see the notes after the results.", "structure": {"cell": {"a": 3.064, "c": 14.709}, "sites": [["Sc", "3a", 0, 0, 0], ["Cr", "3b", 0, 0, 0.5], ["N", "6c", 0, 0, 0.2449]], "relaxed_in": "r²SCAN", "starting_structure": "a calculated one from the Alexandria database"}, "values": {"anisotropy_constant_MJ_per_m3": 0.03, "anisotropy_energy_meV_per_magnetic_atom": 0.0074, "easy_axis": "[0.50 1 0.41]", "hard_axis": "a", "direction_is_clear_of_the_known_error": false, "orbital_moments_μB": {"spins along [0.50 1 0.41]": {"Cr": -0.021}, "spins along [0.50 1 −0.08]": {"Cr": -0.019}}}, "ground_state": {"method": "r²SCAN", "program": "dft", "energy_above_hull_meV_per_atom": 0, "magnetic_order": "antiferromagnetic"}, "notes_on_the_results": {"notes": ["In the calculated order, spins are opposed in 2/3 of the Cr–Cr pairs at 3.06 Å. The real crystal's pattern can be another.", "Spin–orbit coupling is added to the collinear state by second variation. In r²SCAN the spin moments within atomic spheres are Cr ±2.31 μB. Without spin–orbit coupling, and on a rough k-mesh, the gap is about 1.6 eV.", "The easiest direction comes out as [0.50 1 0.41]. Spins along [0.50 1 −0.08] cost 0.0074 meV per magnetic atom more, and along a, the hardest, 0.0361. The barrier between the first two is K = 0.0296 MJ/m³, to within about 0.0026 from the k-points and their smearing. K is less than semilocal functionals usually miss by in an insulator, so which direction is easier isn't settled. The order has less symmetry than the crystal, and this is for the domain whose spins are reversed by the shortest step along [2 −2 1] and kept by that along [241].", "In meV per magnetic atom, the energy along [0.50 1 −0.08] less that along [0.50 1 0.41] is made of +0.0064 from spin–orbit coupling in second variation and +0.0010 from the dipolar fields between the atoms (without a sample's shape). Half the change in each element's spin–orbit energy is Sc +0.0011, Cr +0.0053, N +0.0000. That splits what two elements cause together equally between them, and would add up to the first part if second order were exact.", "Orbital moments are means over a site's atoms, projected on orthogonalised (Löwdin) atomic orbitals, in second variation, and positive where parallel to the atom's spin.", "The dipolar part is summed over the spin density of the run without spin–orbit coupling. It leaves out each atom's field on itself, taking an atom to be all the points that lie nearest to it. With touching spheres as the atoms, it would be +0.0017 meV per magnetic atom, in place of +0.0010.", "In its projected form, r²SCAN sees the spin density only along the direction that is being tested, so a tilt of the spins away from that direction has no exchange field.", "The finest k-mesh has 480 points, with a smearing of 0.05 eV. The directions are compared by their free energies at that smearing. The PAW data and the cutoff, of 561 eV, are the defaults of the DFT code.", "The remaining notes are on the crystal's structure and ground state.", "A non-collinear magnetic order, of which none was calculated, is likely to be lower.", "In its magnetic order, a distortion shifts atoms by up to 0.04 Å, which is averaged out in the structure that is given.", "Without a U, the gap in r²SCAN of a compound with moments on an open d shell can be several times too narrow."]}, "run_times": {"this_property": ["r²SCAN single point (16 atoms, 60 k-points, spin-polarised): 15 s on 4 vCPUs (Intel Xeon).", "NumPy and SciPy, dipolar sum over the spin density: 6 s on 4 vCPUs (Intel Xeon).", "r²SCAN single point with force-theorem magnetic anisotropy, continued from the converged state (16 atoms, 60 k-points, 480-point k-mesh for the non-self-consistent bands, spin-polarised): 3.1 min on 4 vCPUs (Intel Xeon).", "Together these used 14 vCPU-minutes."]}}